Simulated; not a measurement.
{"formula": "Y8CoGa2", "space_group": "C2/m", "property": "altermagnetism and spin splitting", "method": {"name": "r²SCAN", "program": "dft", "known_error": "Its classing of a given order agreed with a second analysis for all 137 antiferromagnets in our tests, so it is as sure as the calculated order and structure."}, "notes": ["The remaining notes are on the crystal's structure and ground state.", "r²SCAN puts the magnetic metals Cr, Fe and Co too low in energy beside many of their compounds, so one that has been made can seem unstable, most of all where that element is among its competing phases.", "r²SCAN can give a metal moments that are too large, or that the real one lacks, and can choose the wrong order."], "caution": "The crystal's structure or ground state is in some doubt; see the notes after the results.", "values": {"is_altermagnet": false, "largest_spin_moment_within_a_sphere_μB": 1.48}, "structure": {"cell": {"a": 18.437, "b": 4.967, "c": 6.608, "beta": 103.8}, "sites": [["Y", "4i", 0.0888, 0, 0.4531], ["Y", "4i", 0.1546, 0, 0.9774], ["Y", "4i", 0.2936, 0, 0.6795], ["Y", "4i", 0.4756, 0, 0.2105], ["Co", "2a", 0, 0, 0], ["Ga", "4i", 0.3138, 0, 0.2488]], "relaxed_in": "r²SCAN", "starting_structure": "a calculated one from the Alexandria database"}, "ground_state": {"method": "r²SCAN", "program": "dft", "energy_above_hull_meV_per_atom": 73, "magnetic_order": "antiferromagnetic", "kind_of_order_is_decided_in_this_method": false}, "notes_on_the_results": {"notes": ["In the calculated order, spins are parallel out to 8.27 Å, and opposed in all of the Co–Co pairs at 9.55 Å and in none at 9.93 Å. The real crystal's pattern can be another.", "It isn't an altermagnet, since a translation takes one spin's atoms to the other's, which makes the two spins' bands the same at every k-point. None of the orders that were searched is one.", "The remaining notes are on the crystal's structure and ground state.", "The magnetic order is undecided, since the lowest states are too close to rank with confidence."]}}